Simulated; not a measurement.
{"material": "amorphous Hf₅₁Ti₄₉ oxide", "nominal_atomic_percent": {"Hf": 17.0, "O": 66.67, "Ti": 16.33}, "how_its_cells_were_made": "The learned potential PET-MAD-S 1.6 cooled 6 melts of about 100 atoms (starting temperature 3700 to 4200 K) at 81 to 280 K/ps, with its pressure corrected to DFT's, to 45% of their starting temperature, and then to 300 K in a few ps. VASP, in r²SCAN+rVV10 without spin, then relaxed each glass's atoms and volume at 0 K. Springs kept the hot anions from pairing. So fast a quench leaves more disorder than a real glass has, and the composition may really crystallise or unmix.", "cell": "Number 4 of 6. One cell's values scatter about the glass's.", "atoms_in_the_cell": {"Hf": 17, "O": 66, "Ti": 16}, "structure": {"method": "A learned potential's quench, last relaxed in r²SCAN+rVV10 by our DFT code.", "cubic_cell_side_angstrom": 10.434, "positions_angstrom": {"Hf": [[4.38, 1.83, 5.46], [2.68, 8.1, 5.15], [6.65, 4.97, 1.72], [8.21, 2.45, 0.21], [8.22, 7.69, 4.01], [0.01, 3.09, 7.61], [2.73, 1.45, 8.45], [0.65, 9.78, 7.01], [7.89, 0.7, 6.04], [6.67, 0.24, 2.63], [3.22, 0.57, 2.61], [5.75, 7.92, 10.21], [1.53, 2.87, 4.12], [7.42, 3.92, 6.25], [0.65, 0.82, 0.26], [8.02, 8.26, 7.59], [0.85, 8.09, 1.46]], "O": [[9.11, 10.02, 7.36], [7.26, 6.36, 2.93], [6.06, 5.09, 5.4], [3.45, 3.23, 7.59], [6.47, 4.66, 7.99], [4.5, 2.22, 1.43], [1.26, 7.12, 9.93], [6.57, 6.09, 10.42], [3.51, 9.21, 3.6], [2.62, 1.21, 4.46], [1.8, 7.48, 3.24], [8.67, 4.77, 0.68], [8.82, 9.66, 4.84], [4.43, 9.46, 9.3], [10.1, 9.26, 0.3], [1.08, 2.4, 9.24], [3.42, 3.56, 5.05], [1.05, 9.45, 5.01], [7.58, 1.35, 4.16], [8.71, 0.39, 2.12], [5.88, 7.64, 7.93], [2.2, 2.4, 2.22], [10.29, 1.59, 4.08], [1.14, 10.35, 2.2], [0.93, 3.87, 5.85], [3.86, 4.37, 10.05], [1.4, 5.09, 7.97], [6.48, 3.58, 10.22], [8.26, 3.91, 4.47], [0.15, 6.21, 1.87], [1.66, 4.61, 0.51], [5.05, 1.08, 3.76], [10.08, 7.72, 7.03], [4.42, 6.84, 4.33], [7.38, 7.36, 5.85], [4.54, 8.49, 5.96], [1.44, 10.13, 8.93], [1.12, 1.35, 6.96], [1.78, 6.22, 5.49], [9.8, 6.38, 4.67], [9.18, 0.9, 9.81], [6.48, 8.96, 3.73], [10.34, 4.02, 3.11], [4.77, 4.62, 2.21], [9.74, 8.48, 2.85], [3.69, 6.95, 9.41], [4.8, 7.35, 1.47], [3.88, 0.49, 6.93], [7.48, 3.05, 2.1], [8.86, 2.29, 6.67], [6.25, 2.23, 6.26], [2.27, 4.7, 3.12], [6.79, 0.9, 0.49], [7.37, 9.05, 9.35], [4.88, 1.83, 9.0], [6.59, 9.96, 6.95], [10.09, 2.51, 1.11], [2.28, 8.49, 7.23], [8.92, 3.52, 9.02], [7.08, 8.85, 1.29], [2.54, 8.9, 0.69], [4.85, 10.08, 1.62], [3.99, 5.84, 6.92], [2.85, 0.99, 0.06], [9.18, 4.88, 6.96], [8.53, 6.7, 8.81]], "Ti": [[4.97, 9.36, 7.43], [0.01, 6.09, 6.4], [10.2, 10.13, 3.65], [8.75, 2.63, 3.41], [4.91, 8.08, 3.08], [5.46, 6.62, 6.05], [2.33, 5.66, 9.51], [4.84, 0.95, 0.23], [7.88, 5.17, 9.27], [10.39, 4.4, 1.31], [8.32, 9.8, 0.32], [0.97, 5.91, 3.58], [2.58, 8.5, 9.4], [5.13, 3.67, 8.96], [2.78, 4.61, 6.46], [3.31, 3.85, 1.56]]}}, "density": {"method": "The volume that VASP's r²SCAN+rVV10 gave after the learned potential's quench.", "known_error": "It was 4% from the measured density (root mean square) in 45 oxide glasses and dense films.", "g_per_cm3": 7.1}, "thermal_conductivity": {"method": "Calculated by the harmonic theory of Allen and Feldman, in r²SCAN+rVV10 without spin, by our plane-wave PAW DFT code. That relaxed the cell's atoms again at its volume, to 0.003 eV/Å, and found its force constants by perturbation theory, at 500 eV and Γ. They were interpolated to 4×4×4 wavevectors, with the long-ranged forces of the Born charges. A mode's diffusivity sums its couplings to the others by the heat flux, and we gave that sum's delta function a Gaussian's standard deviation of 1.2 meV, which is four spacings of the lower half of the modes. The modes have Bose–Einstein statistics, and the structure is frozen at every temperature. Anharmonicity, the long free paths of sound waves, any electrons' heat and a film's interfaces are left out.", "known_error": "It usually reads low, and it failed its check on films. For about 55 bulk oxide glasses at room temperature, it gave a median 0.8 of the measured value, and 0.65 to 1.1 for eight in ten. About a quarter of those were measured as diffusivities, which we multiplied by our own heat capacities. For 19 oxide and nitride films the median was 0.8 too, but that range was 0.5 to 1.6, and it predicted the changes between one laboratory's films no better than assuming none. In–Zn and In–Ga–Zn oxides read 0.45 to 0.75, and no oxide of Hf or Zr could be checked. Other temperatures are nearly unchecked, and the cold values can be much lower still, as Si₃N₄'s was at 100 K.", "at_300_k_w_per_m_k": 0.924, "along_x_y_and_z_at_300_k_w_per_m_k": [0.963, 0.871, 0.938], "by_temperature_w_per_m_k": {"100 K": 0.409, "150 K": 0.594, "200 K": 0.738, "250 K": 0.846, "300 K": 0.924, "400 K": 1.02, "500 K": 1.08, "600 K": 1.11}}, "dielectric_response": {"method": "Perturbation theory in r²SCAN+rVV10 by our DFT code, on a shifted 2×2×2 mesh, with the ions' part from the harmonic modes at Γ. One soft mode can dominate that part in a cell.", "known_error": "These weren't themselves checked against measurements. In 356 oxide cells both constants were a median 2% above those of a method in VASP, whose static constant erred by about 25% against measured oxides. That one was 1.6 to 1.8 times too high for five of nine films with much La or Zr, and only 0.4 to 0.6 of the four highest measured constants, those of Nb₂O₅, SrTa₂O₆, LaLuO₃ and a bismuth borate.", "electronic_dielectric_constant": 5.03, "static_dielectric_constant": 31.4, "mean_born_charges_e": {"Hf": 5.27, "O": -2.57, "Ti": 4.99}}, "notes_on_the_results": {"remarks": ["1 of the 6 melts showed Bragg peaks at first, and ended amorphous only when cooled again, faster."]}, "run_times": ["r²SCAN+rVV10 relaxation, perturbation theory with a field and Allen–Feldman sums in our DFT code (99 atoms): 614 s on 16 vCPUs (AMD EPYC)."]}